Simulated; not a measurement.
{"formula": "RbNaCo2Cl6", "space_group": "C2/c", "property": "relaxed structure and formation energy", "method": {"name": "r²SCAN+U+rVV10 (U = 2.3 eV on Co)", "program": "dft", "known_error": "On oxides and halides with a U in our tests, it missed measured formation enthalpies by 0.03 eV per atom and volumes by 2% on average. Its competing phases and elements may have used any of our builds. Put on one zero, their energies agreed within 0.13 meV per atom in nine of ten, but about one magnetic run in fifty ended in another state."}, "notes": ["A learned potential took the relaxation's first steps, and DFT finished it. No distortion of lower symmetry was looked for, except any that an order of spins or orbitals brings, so the crystal may be unstable against one.", "The hull is built from a list of measured and predicted phases of these elements, in the same method. Most of those were relaxed by a learned potential and then loosely by DFT, which in a few left the potential's cell as it was.", "The energies of the metals with a U, and of O₂, F₂ and Cl₂, each have a shift that is fitted to measured formation enthalpies.", "A label such as Cl1 counts that element's sites, in the structure's order.", "The formation energy is relative to bcc Rb, bcc Na, Co's fitted energy and Cl₂'s fitted energy.", "Our list of phases has no other structure of this formula, so none was compared.", "In our tests on five chlorides and bromides, the gap in r²SCAN with a U was up to 1.5 eV too narrow.", "r²SCAN+U+rVV10 can choose the wrong magnetic order, or give one to a crystal that really has none."], "caution": "Some of these results are doubtful; see the notes after them.", "structure": {"cell": {"a": 14.459, "b": 11.48, "c": 6.055, "beta": 96.75}, "sites": [["Rb", "4e", 0, 0.1294, 0.25], ["Na", "4e", 0, 0.6093, 0.25], ["Co", "8f", 0.2493, 0.4252, 0.0791], ["Cl", "8f", 0.1024, 0.3879, 0.1568], ["Cl", "8f", 0.1129, 0.144, 0.7633], ["Cl", "8f", 0.2579, 0.3843, 0.7064]], "relaxed_in": "r²SCAN+U+rVV10 (U = 2.3 eV on Co)", "before_relaxation": {"source": "a calculated one from the Alexandria database", "space_group": "C2/c", "cell": {"a": 13.896, "b": 13.755, "c": 6.879, "beta": 108.43}, "sites": [["Rb", "4e", 0, 0.1048, 0.25], ["Na", "4e", 0, 0.7171, 0.25], ["Co", "8f", 0.2076, 0.4242, 0.1244], ["Cl", "8f", 0.1115, 0.2986, 0.1507], ["Cl", "8f", 0.1253, 0.1039, 0.7423], ["Cl", "8f", 0.1652, 0.4409, 0.7726]]}}, "values": {"formation_energy_eV_per_atom": -1.445, "energy_above_hull_meV_per_atom": 76, "band_gap_eV": 3.4, "gap_is_direct": false, "least_direct_gap_eV": 3.45, "density_g_per_cm3": 2.92, "volume_Å3_per_atom": 24.95, "magnetic_order": "antiferromagnetic", "kind_of_order_is_decided_in_this_method": true, "net_moment_μB_per_formula_unit": 0.0, "dimensions_of_bonding": 3, "is_polar": false, "nearest_neighbours_Å": {"Co–Cl": 2.25, "Na–Cl": 2.72, "Rb–Cl": 3.34}, "neighbours": {"Rb": "10 Cl at 3.34 to 3.54 Å", "Na": "6 Cl (2 at 2.72, 2 at 3.03 and 2 at 3.27 Å) [2 more Cl at 3.77 Å]", "Co": "4 Cl (1 at 2.25, 1 at 2.27 and 2 at 2.32 Å) [CoCl₄, with angles of 97 to 130°]", "Cl1": "1 Co at 2.27 Å, 2 Na at 2.72 and 3.03 Å and 1 Rb at 3.39 Å", "Cl2": "1 Co at 2.25 Å, 1 Na at 3.27 Å and 3 Rb (1 at 3.34, 1 at 3.53 and 1 at 3.54 Å)", "Cl3": "2 Co at 2.32 Å (97° apart) and 1 Rb at 3.48 Å"}, "shortest_distances_of_other_pairs_Å": {"Co–Co": 3.48, "Na–Co": 3.93, "Na–Na": 3.93}, "lowest_mixture_of_other_formulas": [{"formula": "RbCoCl3", "space_group": "P6_3/mmc", "share_of_atoms": 0.5, "formation_energy_eV_per_atom": -1.568, "structure_is_from": "the Materials Project"}, {"formula": "CoCl2", "space_group": "R-3m", "share_of_atoms": 0.3, "formation_energy_eV_per_atom": -1.06, "structure_is_from": "the Materials Project"}, {"formula": "NaCl", "space_group": "Fm-3m", "share_of_atoms": 0.2, "formation_energy_eV_per_atom": -2.091, "structure_is_from": "the Materials Project"}], "energy_above_that_mixture_meV_per_atom": 76}, "notes_on_the_results": {"notes": ["The crystal's relaxation moved far from the starting structure.", "Through its 6 Cl, Na shares edges with 2 Na, and corners with 6 Co. Through its 4 Cl, Co shares corners with 3 Na and 2 Co (Co–Cl–Co 97°). That count leaves out Rb.", "Occupations of the d shells' natural orbitals, out of 1 for each spin, with U = 2.3 eV on Co: Co, majority 1.00 × 4, 0.99 and minority 0.99 × 2, 0.14, 0.10, 0.08.", "The electrons with a U may settle in several states, and this is the lowest that a search found in this cell.", "The band gap is indirect, from the zone-boundary point k = (0.5, 0.5, 0) to a point near k = (0.55, 0, −0.52). The least direct gap lies at the zone-boundary point k = (0.5, 0.5, 0). Here k is in the reciprocal axes of the conventional cell."]}, "run_times": {"relaxation_and_ground_state": ["The learned potential PET-OMat, first guess at the structure, which DFT may not use (20 atoms): 9 s on 4 vCPUs (AMD EPYC).", "r²SCAN+U+rVV10 single point, 25 runs (spin-polarised): from 11 s (20 atoms, 24 k-points, light settings) to 40 s (20 atoms, 80 k-points) on 16 vCPUs (Intel Xeon), summing to 8.7 min.", "r²SCAN+U+rVV10 single point (20 atoms, 24 k-points, light settings): 19 s on 4 vCPUs (Intel Xeon).", "r²SCAN+U+rVV10 search for the lowest filling of the orbitals, 2 runs (20 atoms, 9 k-points, spin-polarised, light settings): 3.8 to 6.0 min each on 4 vCPUs (Intel Xeon).", "r²SCAN+U+rVV10 relaxation, 2 runs (20 atoms, spin-polarised): 22 s (24 k-points, 2 steps) and 79 s (18 k-points, 20 steps) on 16 vCPUs (Intel Xeon).", "r²SCAN+U+rVV10 single point with band energies, 2 runs (20 atoms, 80 k-points, spin-polarised): 48 s (bands at 89 k-points) and 93 s (bands at 110 k-points) on 16 vCPUs (Intel Xeon).", "Together these used 4.1 vCPU-hours."]}}